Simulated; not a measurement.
{"formula": "LiI", "space_group": "Fm-3m", "property": "relaxed structure and ground state", "method": {"name": "revPBE", "program": "dft", "in_general": "The crystal is relaxed with density functional theory in a plane-wave PAW code, using revPBE, a GGA functional, with spin. DFT starts from a learned potential's guess (PET-MAD or PET-OMat) where that lies near the starting structure, and from the starting structure too where the guess goes far. A few collinear magnetic orders are tried wherever a moment survives, and the relaxation keeps the starting symmetry unless such an order lowers it. All this is at 0 K, for perfectly ordered crystals, without zero-point energy, spin–orbit coupling, a Hubbard U or long-range dispersion forces.", "caveats": ["Spin–orbit coupling, which is left out, may narrow this gap. In our tests on 207 iodides, pooled over methods from PBE and r²SCAN to hybrids and G₀W₀, it took 0.2 eV off the gap in the median, and up to 0.5."]}, "values": {"volume_Å3_per_atom": 28.75, "density_g_per_cm3": 3.86, "formation_energy_eV_per_atom": -1.166, "band_gap_eV": 4.2, "least_direct_gap_eV": 4.2, "magnetic_order": "none"}, "structure": {"cell": {"a": 6.127}, "sites": [["Li", "4a", 0, 0, 0], ["I", "4b", 0.5, 0.5, 0.5]], "relaxed_in": "revPBE", "starting_structure": "a measured one from the Crystallography Open Database", "before_relaxation": {"space_group": "Fm-3m", "cell": {"a": 6}, "sites": [["Li", "4a", 0, 0, 0], ["I", "4b", 0.5, 0.5, 0.5]]}}, "measured": ["Measured at an unlisted temperature: a = 6.000 Å (Wyckoff, Crystal Structures, volume 1, 1963; COD 9008669). The relaxed volume is 6.5% larger."], "notes_on_the_results": {"notes": ["Relaxed LiI: space group Fm-3m, 2 atoms in the primitive cell, 28.75 Å³ per atom, 3.86 g/cm³", "Neighbours: Li has 6 I at 3.06 Å [LiI₆ octahedron]. I has 6 Li at 3.06 Å.", "Formation energy: −1.166 eV per atom, from bcc Li (space group Im-3m) and solid I₂ (space group Cmce).", "Magnetism: no moments survive from a start with parallel spins.", "Band gap (revPBE): 4.20 eV, direct, at Γ. The valence bands are as high at a point near k = (0.17, 0.17, 0), to within 0.01 eV. Spin–orbit coupling, which is left out, may narrow this gap. In our tests on 207 iodides, pooled over methods from PBE and r²SCAN to hybrids and G₀W₀, it took 0.2 eV off the gap in the median, and up to 0.5. Here k is in the reciprocal axes of the conventional cell."]}, "run_times": {"this_calculation": ["revPBE single point, 2 runs (2 atoms): 1 s (6×6×6 k-mesh, spin-polarised) and 2 s (9×9×9 k-mesh) on 4 vCPUs (Intel Xeon).", "revPBE relaxation (2 atoms, 6×6×6 k-mesh, 4 steps): 2 s on 4 vCPUs (Intel Xeon).", "revPBE single point with band energies, 2 runs (2 atoms, 6×6×6 k-mesh): 1 s (bands at 46 k-points) and 1 s (bands at 11 k-points) on 4 vCPUs (Intel Xeon).", "Together these used 28 vCPU-seconds."]}}